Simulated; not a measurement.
{"material": "P6₃/mmc V₂AlC(0001) on I4/m XeIF₇(112)", "family": "metals on semiconductors and insulators", "design": {"substrate": "XeIF7", "film": "V2AlC", "fit": 1}, "method": "One abrupt interface between two stoichiometric slabs in vacuum, at 0 K, with the film strained to the substrate. Indices are on the axes of each space group's standard setting. Each crystal was relaxed beforehand in r²SCAN+rVV10 in VASP. The learned potential PET-MAD ranked its faces and endings, and with D3 chose the arrangement, and but for magnetic metals and some other magnets set the film's thinning and inner displacements and each slab's far face, which DFT holds as they are. r²SCAN+rVV10 in our DFT code (PAW, 480 eV, dipole correction) relaxed up to 6 Å on each side of the interface, and the same atoms of each slab alone, for up to three pairs of endings. The values are those of the pair with the highest work of separation less the cost of its two cuts, which is the potential's less what the bare slabs gain in DFT. Band edges are those of the unstrained bulk crystals in HSE06, plus any spin–orbit shift from r²SCAN in VASP, lined up by the atoms' potentials in each slab's middle, and followed to the interface along any field there.", "check_against_measurements": {"summary": "The barriers were compared with published measurements on 249 pairs, whatever face was measured and with a pair's two barriers related by its measured gap, and were 0.45 eV off for electrons and 0.53 for holes (root mean square), with the largest misses on wide gaps. Their differences between two substrates under one metal beat predicting none, though for electrons only narrowly without the gaps of over 5 eV, but those between two metals on one substrate didn't: they were 0.44 eV off against 0.38, though 70% of those measured at 0.2 eV or more had the right sign. The works were compared with those of 62 pairs, mostly from liquid drops on ceramics or glass and then raised by 28% (the median by which the solid metals' calculated surface energies exceed their liquids' measured surface tensions), and were 0.76 J/m² too high on average, most of all on nitrides, SiC and diamond, and their differences were worse than predicting none (1.04 against 0.54 J/m²). The dipole is unchecked. Where two metals' barriers were calculated to differ by 0.65 eV or more, the measured difference was typically a third of that, so a ranking of metals is the calculation's, and may not hold in real contacts. The 25 electron barriers that were calculated at 0.6 eV or less, with 1.5 eV or more for holes, were 0.5 eV too low on average. About a fifth of the library was added after this comparison: most of its magnets, ordered alloys and semimetals, every crystal of over 24 atoms, and those with Pr, Nd or a noble gas. Eleven electron barriers with those metals, seven of them Cr's, were then 0.77 eV off, or 0.43 without Cr on BN, which was 2.2 eV too low. Three more were stopped unfinished.", "properties": {"electron barrier": {"bar": "missed, with an error in a change of substrate of 0.63 eV, against a bar of 0.40 and 1.31 for predicting no change", "least_change_taken_as_resolved": "0.65 eV"}, "hole barrier": {"bar": "missed, with an error in a change of substrate of 0.80 eV, against a bar of 0.40 and 1.71 for predicting no change", "least_change_taken_as_resolved": "0.8 eV"}}, "failed": {"a barrier's change between two metals on one substrate": "an error of 0.44 eV, against a bar of 0.40 and 0.38 for predicting no change", "work of separation": "an error in a change of 1.04 J/m², against a bar of 0.45 and 0.54 for predicting no change"}}, "known_limit": "Against measurements of liquid metals on crystals with a gap, this method's works of separation did worse than predicting no change. They are those of ideal, clean faces, and can be many times the measured ones, above all on diamond, SiC and nitrides. Our DFT code often warns that a k-mesh, which is shifted off Γ, lacks the crystal's symmetry. For 107 bulk crystals with that warning, the HSE06 gaps were within 0.1 eV of VASP's. Its effect on the slabs is untested.", "warnings": ["Nothing tests how far the two crystals would react in time, or whether this interface could be grown. Other faces, endings or oxygen contents can give very different values."], "caution": "Some of these results are doubtful; see the notes after them.", "substrate": {"formula": "XeIF7", "space_group": "I4/m", "lattice_lengths_A": [7.415, 7.415, 10.536], "face": "(112)", "cells_in_the_ending": 1, "outer_planes_before_relaxing": "F₃, F₂ at 0.5 Å, IF₂ at 0.9 Å, Xe₂ at 1.3 Å", "on_the_relaxed_bare_face": "each element's outermost atom lies at a depth of 0.0 Å for F, 1.3 Å for I and 1.8 Å for Xe", "hse06_gap_eV": 4.69, "r2scan_rvv10_gap_without_spin_orbit_coupling_eV": 3.56, "spin_orbit_coupling_included": true, "bare_ionisation_energy_eV": 9.42, "bare_electron_affinity_eV": 4.73}, "film": {"formula": "V2AlC", "space_group": "P6_3/mmc", "lattice_lengths_A": [2.88, 2.88, 13.097], "face": "(0001)", "cells_in_the_ending": 1, "outer_planes_before_relaxing": "V, C at 1.1 Å, V at 2.3 Å", "on_the_relaxed_bare_face": "each element's outermost atom lies at a depth of 0.0 Å for V, 1.1 Å for C and 4.4 Å for Al", "note": "The lattice lengths are the unstrained crystal's, and the bare levels the strained film's.", "bare_work_function_eV": 4.9}, "fit": "11 cells of V₂AlC(0001) on 1 of XeIF₇(112), with [5-4-10] along [11-1], in 77.9 Å² and 178 atoms; the film is strained by +2.5% and −3.7% in the plane and +0.5% along its normal", "values": {"electron_barrier_eV": 1.85, "hole_barrier_eV": 2.85, "work_of_separation_J_per_m2": 5.3, "shortest_distance_across_A": 2.02, "interface_dipole_eV": -1.67}, "standard_errors": {}, "definitions": {"electron_barrier_eV": "The substrate's conduction edge less the Fermi level.", "hole_barrier_eV": "The Fermi level less the substrate's valence edge.", "work_of_separation_J_per_m2": "The energy to part the interface into two relaxed slabs, with the film still strained.", "shortest_distance_across_A": "The shortest distance between an atom of the substrate and one of the film.", "interface_dipole_eV": "How far joining raises the film's levels against the substrate's, from where a common vacuum level puts them."}, "search": ["the learned potential PET-MAD, with D3's dispersion, relaxed 64 placings of 2 pairs of endings, and has a work of separation of 5.84 J/m² for this one", "XeIF₇ ends, before relaxing and in one cell of its face, in F₃, F₂ at 0.5 Å, IF₂ at 0.9 Å, Xe₂ at 1.3 Å", "V₂AlC ends, before relaxing and in one cell of its face, in V, C at 1.1 Å, V at 2.3 Å"], "other_endings": [], "bonding": "shortest distance across 2.02 Å (V–F, the film's atom first); contacts within 1.17 times their covalent radii and 0.7 Å of both atoms' shortest: V–F 26.9 per nm² at 2.02–2.17 Å", "structure": {"cell_A": [[7.433, 0.0, 0.0], [0.0, 10.487, 0.0], [0.0, 0.0, 44.8]], "symbols": "F F F F F F F I Xe Xe I F F F F F F F F F F F F F F I Xe Xe I F F F F F F F F F F F F F F I Xe Xe I F F F F F F F F F F F F F F I Xe Xe I F F F F F F F F F F F F F F I Xe Xe I F F F F F F F Al V C V Al V C V Al V C V Al V C V Al V C V Al V C V Al V C V Al V C V Al V C V Al V C V Al V C V Al V C V Al V C V Al V C V Al V C V Al V C V Al V C V Al V C V Al V C V Al V C V Al V C V Al V C V", "substrate_atoms": 90, "positions_from_the_learned_potential_A": [[4.3, 6.96, 7.43], [1.58, 4.21, 6.63], [0.59, 9.49, 7.41], [2.87, 10.42, 7.39], [1.45, 6.77, 7.37], [1.1, 1.56, 7.85], [5.06, 4.38, 8.04], [2.29, 5.22, 8.09], [5.62, 2.54, 8.63], [5.68, 7.72, 8.69], [1.59, 10.43, 8.74], [6.21, 0.67, 9.17], [2.57, 3.58, 9.05], [2.5, 8.8, 9.19], [0.58, 4.98, 8.78], [2.55, 6.14, 9.75], [2.98, 0.91, 9.64], [7.07, 8.53, 9.93], [0.6, 1.85, 10.98], [4.58, 9.55, 11.04], [4.4, 4.33, 11.21], [6.64, 5.25, 11.28], [5.04, 1.63, 11.53], [4.88, 6.88, 11.72], [1.39, 9.74, 11.75], [5.95, 0.0, 11.99], [1.92, 7.86, 12.31], [1.92, 2.62, 12.31], [5.32, 5.24, 12.62], [2.46, 5.98, 12.86], [6.38, 8.87, 12.9], [6.22, 3.63, 13.06], [4.64, 0.0, 13.3], [6.86, 0.94, 13.38], [6.7, 6.18, 13.54], [3.25, 3.39, 13.65], [4.29, 7.1, 14.69], [0.84, 4.3, 14.8], [0.68, 9.55, 14.96], [2.89, 0.0, 15.04], [1.32, 6.86, 15.28], [1.16, 1.62, 15.44], [5.08, 4.51, 15.48], [2.21, 5.24, 15.72], [5.62, 2.62, 16.03], [5.62, 7.86, 16.03], [1.59, 0.0, 16.34], [6.16, 0.74, 16.57], [2.64, 3.63, 16.61], [2.48, 8.87, 16.77], [0.91, 5.24, 17.01], [3.12, 6.18, 17.09], [2.96, 0.94, 17.25], [6.95, 8.64, 17.36], [0.55, 1.85, 18.41], [4.54, 9.55, 18.52], [4.38, 4.3, 18.68], [6.59, 5.24, 18.76], [5.02, 1.62, 19.0], [4.86, 6.86, 19.16], [1.34, 9.75, 19.2], [5.91, 0.0, 19.43], [1.81, 7.79, 19.54], [1.91, 2.61, 19.72], [5.27, 5.23, 20.06], [2.3, 5.87, 19.89], [6.35, 8.87, 20.35], [6.18, 3.64, 20.59], [4.58, 0.01, 20.75], [6.85, 0.92, 20.83], [6.6, 6.16, 21.09], [3.27, 3.34, 21.03], [3.93, 7.48, 22.43], [1.61, 4.29, 23.43], [0.58, 9.86, 23.19], [4.43, 9.93, 23.59], [1.29, 7.23, 22.69], [2.43, 0.87, 23.9], [4.49, 4.78, 23.17], [2.78, 5.83, 22.94], [6.47, 2.71, 24.33], [6.34, 7.01, 24.47], [2.53, 9.57, 23.19], [0.56, 0.04, 25.79], [2.8, 2.55, 25.89], [4.11, 8.41, 25.92], [0.82, 4.59, 25.95], [3.56, 5.48, 25.93], [4.86, 0.64, 25.97], [1.51, 7.5, 25.96], [6.87, 9.29, 38.17], [5.76, 8.03, 35.96], [5.32, 9.62, 34.84], [6.9, 9.3, 33.7], [5.8, 8.04, 31.54], [6.88, 9.29, 29.41], [5.32, 9.61, 28.27], [5.71, 7.98, 27.17], [1.46, 7.38, 38.17], [0.35, 6.12, 35.96], [7.34, 7.71, 34.84], [1.5, 7.39, 33.7], [0.4, 6.13, 31.54], [1.5, 7.37, 29.38], [7.35, 7.75, 28.25], [0.29, 6.14, 27.16], [4.17, 8.33, 38.17], [3.06, 7.07, 35.96], [2.61, 8.66, 34.84], [4.2, 8.35, 33.7], [3.1, 7.08, 31.54], [4.19, 8.34, 29.43], [2.59, 8.68, 28.29], [3.09, 7.11, 27.19], [0.79, 4.52, 38.17], [7.11, 3.26, 35.96], [6.67, 4.85, 34.84], [0.82, 4.53, 33.7], [7.15, 3.27, 31.54], [0.83, 4.53, 29.36], [6.66, 4.83, 28.26], [7.08, 3.3, 27.1], [3.49, 5.47, 38.17], [2.38, 4.21, 35.96], [1.94, 5.8, 34.84], [3.52, 5.49, 33.7], [2.42, 4.22, 31.54], [3.48, 5.49, 29.41], [1.92, 5.8, 28.22], [2.41, 4.14, 27.16], [6.19, 6.43, 38.17], [5.08, 5.17, 35.96], [4.64, 6.76, 34.84], [6.23, 6.44, 33.7], [5.13, 5.18, 31.54], [6.25, 6.45, 29.39], [4.65, 6.75, 28.32], [5.04, 5.18, 27.23], [0.11, 1.66, 38.17], [6.44, 0.4, 35.96], [5.99, 1.99, 34.84], [0.15, 1.67, 33.7], [6.48, 0.41, 31.54], [0.13, 1.7, 29.39], [5.99, 1.96, 28.22], [6.52, 0.37, 27.18], [2.82, 2.61, 38.17], [1.71, 1.35, 35.96], [1.26, 2.94, 34.84], [2.85, 2.63, 33.7], [1.75, 1.36, 31.54], [2.84, 2.63, 29.39], [1.23, 2.91, 28.22], [1.66, 1.28, 27.16], [5.52, 3.57, 38.17], [4.41, 2.31, 35.96], [3.97, 3.9, 34.84], [5.55, 3.58, 33.7], [4.45, 2.32, 31.54], [5.55, 3.55, 29.36], [3.97, 3.9, 28.29], [4.36, 2.28, 27.18], [2.14, 10.24, 38.17], [1.03, 8.98, 35.96], [0.59, 0.08, 34.84], [2.17, 10.25, 33.7], [1.07, 8.99, 31.54], [2.19, 10.26, 29.42], [0.58, 0.1, 28.39], [1.01, 9.08, 27.2], [4.84, 0.71, 38.17], [3.73, 9.93, 35.96], [3.29, 1.04, 34.84], [4.88, 0.72, 33.7], [3.77, 9.94, 31.54], [4.87, 0.73, 29.41], [3.26, 1.04, 28.27], [3.76, 9.92, 27.21]], "relaxed_positions_A": [[4.3, 6.96, 7.43], [1.58, 4.21, 6.63], [0.59, 9.49, 7.41], [2.87, 10.42, 7.39], [1.45, 6.77, 7.37], [1.1, 1.56, 7.85], [5.06, 4.38, 8.04], [2.29, 5.22, 8.09], [5.62, 2.54, 8.63], [5.68, 7.72, 8.69], [1.59, 10.43, 8.74], [6.21, 0.67, 9.17], [2.57, 3.58, 9.05], [2.5, 8.8, 9.19], [0.58, 4.98, 8.78], [2.55, 6.14, 9.75], [2.98, 0.91, 9.64], [7.07, 8.53, 9.93], [0.6, 1.85, 10.98], [4.58, 9.55, 11.04], [4.4, 4.33, 11.21], [6.64, 5.25, 11.28], [5.04, 1.63, 11.53], [4.88, 6.88, 11.72], [1.39, 9.74, 11.75], [5.95, 0.0, 11.99], [1.92, 7.86, 12.31], [1.92, 2.62, 12.31], [5.32, 5.24, 12.62], [2.46, 5.98, 12.86], [6.38, 8.87, 12.9], [6.22, 3.63, 13.06], [4.64, 0.0, 13.3], [6.86, 0.94, 13.38], [6.7, 6.18, 13.54], [3.25, 3.39, 13.65], [4.29, 7.1, 14.69], [0.84, 4.3, 14.8], [0.68, 9.55, 14.96], [2.89, 0.0, 15.04], [1.32, 6.86, 15.28], [1.16, 1.62, 15.44], [5.08, 4.51, 15.48], [2.21, 5.24, 15.72], [5.62, 2.62, 16.03], [5.62, 7.86, 16.03], [1.59, 0.0, 16.34], [6.16, 0.74, 16.57], [2.64, 3.63, 16.61], [2.48, 8.87, 16.77], [0.91, 5.24, 17.01], [3.12, 6.18, 17.09], [2.96, 0.94, 17.25], [6.95, 8.64, 17.36], [0.55, 1.85, 18.41], [4.54, 9.55, 18.52], [4.38, 4.3, 18.68], [6.59, 5.24, 18.76], [5.02, 1.62, 19.0], [4.86, 6.86, 19.16], [1.34, 9.75, 19.2], [5.91, 0.0, 19.43], [1.77, 7.78, 19.5], [1.91, 2.59, 19.74], [5.28, 5.24, 20.06], [2.22, 5.86, 19.82], [6.35, 8.88, 20.35], [6.19, 3.65, 20.55], [4.58, 0.01, 20.73], [6.83, 0.93, 20.82], [6.63, 6.17, 21.02], [3.27, 3.3, 21.03], [3.99, 7.52, 22.19], [1.77, 4.36, 23.5], [0.73, 9.86, 23.06], [4.57, 9.91, 23.58], [1.38, 7.16, 22.62], [2.56, 0.82, 23.98], [4.69, 4.86, 23.06], [2.92, 5.85, 22.88], [6.59, 2.56, 24.2], [6.35, 7.28, 24.39], [2.67, 9.58, 23.16], [0.55, -0.0, 25.78], [2.76, 2.56, 25.93], [4.01, 8.36, 25.96], [0.79, 4.58, 25.96], [3.51, 5.43, 25.93], [4.81, 0.66, 25.99], [1.47, 7.44, 25.98], [6.86, 9.26, 38.21], [5.75, 8.0, 36.0], [5.31, 9.59, 34.87], [6.89, 9.27, 33.73], [5.79, 8.01, 31.58], [6.86, 9.26, 29.41], [5.31, 9.58, 28.28], [5.71, 7.94, 27.19], [1.45, 7.36, 38.21], [0.34, 6.09, 36.0], [7.33, 7.68, 34.87], [1.49, 7.37, 33.73], [0.38, 6.11, 31.58], [1.48, 7.35, 29.38], [7.33, 7.72, 28.27], [0.22, 6.11, 27.17], [4.15, 8.31, 38.21], [3.05, 7.05, 36.0], [2.6, 8.64, 34.87], [4.19, 8.32, 33.73], [3.09, 7.06, 31.58], [4.16, 8.33, 29.42], [2.56, 8.65, 28.29], [3.05, 7.04, 27.21], [0.78, 4.5, 38.21], [7.1, 3.23, 36.0], [6.66, 4.82, 34.87], [0.81, 4.51, 33.73], [7.14, 3.25, 31.58], [0.81, 4.5, 29.36], [6.63, 4.79, 28.29], [7.05, 3.24, 27.12], [3.48, 5.45, 38.21], [2.37, 4.19, 36.0], [1.93, 5.78, 34.87], [3.51, 5.46, 33.73], [2.41, 4.2, 31.58], [3.46, 5.46, 29.41], [1.87, 5.78, 28.25], [2.39, 4.15, 27.19], [6.18, 6.4, 38.21], [5.07, 5.14, 36.0], [4.63, 6.73, 34.87], [6.22, 6.41, 33.73], [5.11, 5.15, 31.58], [6.22, 6.42, 29.4], [4.64, 6.72, 28.33], [5.02, 5.13, 27.27], [0.1, 1.64, 38.21], [6.42, 0.37, 36.0], [5.98, 1.96, 34.87], [0.13, 1.65, 33.73], [6.46, 0.39, 31.58], [0.11, 1.67, 29.38], [5.97, 1.93, 28.24], [6.48, 0.31, 27.18], [2.8, 2.59, 38.21], [1.69, 1.33, 36.0], [1.25, 2.92, 34.87], [2.84, 2.6, 33.73], [1.74, 1.34, 31.58], [2.8, 2.61, 29.39], [1.2, 2.88, 28.22], [1.61, 1.21, 27.17], [5.51, 3.54, 38.21], [4.4, 2.28, 36.0], [3.95, 3.87, 34.87], [5.54, 3.55, 33.73], [4.44, 2.29, 31.58], [5.54, 3.53, 29.39], [3.95, 3.88, 28.34], [4.35, 2.3, 27.21], [2.13, 10.22, 38.21], [1.02, 8.95, 36.0], [0.58, 0.06, 34.87], [2.16, 10.23, 33.73], [1.06, 8.97, 31.58], [2.17, 10.23, 29.41], [0.55, 0.06, 28.41], [0.99, 9.07, 27.19], [4.83, 0.68, 38.21], [3.72, 9.91, 36.0], [3.28, 1.01, 34.87], [4.86, 0.69, 33.73], [3.76, 9.92, 31.58], [4.84, 0.71, 29.4], [3.24, 1.02, 28.27], [3.73, 9.89, 27.23]], "largest_force_eV_per_A": 0.095}, "notes_on_the_results": {"warnings": ["The joined cell has rearranged, moving an atom of F in XeIF₇ by 2.7 Å, and another search could end elsewhere.", "The crystals have begun to react or mix, and the values include that. These atoms have lost at least half of their shortest bonds to their own crystal, and are bonded to the other: 2 Xe of XeIF₇ (from F to V), 2 F of XeIF₇ (from Xe to V) and 5 F of XeIF₇ (from I to V).", "XeIF₇ relaxed to a volume 10% under that of the measured structure from which it started.", "This crystal is an adduct of XeF₂ and IF₅ molecules."]}, "run_times": ["structure search with the learned potential PET-MAD and D3 (178 atoms): 935 s on 16 vCPUs (AMD EPYC).", "r²SCAN+rVV10 potentials and edges of a bulk crystal in our DFT code (18 atoms): 9 s on 16 vCPUs (AMD EPYC).", "HSE06 band edges of a bulk crystal in our DFT code (18 atoms): 17 s on 16 vCPUs (AMD EPYC).", "r²SCAN+rVV10 relaxation of a slab in our DFT code, 3 runs (88 to 178 atoms): 56 to 647 s each on 16 vCPUs (AMD EPYC, Intel Xeon).", "r²SCAN+rVV10 single point of a slab in our DFT code, 3 runs (88 to 178 atoms): 65 to 372 s each on 16 vCPUs (AMD EPYC, Intel Xeon)."]}